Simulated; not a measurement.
{"formula": "K2PdS2", "space_group": "Immm", "property": "phonon spectrum", "method": {"name": "harmonic phonons by finite displacements in r²SCAN", "program": "The DFT code for the forces and phonopy 4.13 for the interpolation, with our own scripts for the force constants and sums", "known_error": "In our tests of r²SCAN on insulators without moments, the highest optical frequency at Γ, without any longitudinal shift, was typically 1.3% from the measured one (91 crystals) and the entropy at 298 K 1.2% (62), with nine in ten within about 6 and 4%, but one soft polar mode was 30% too low."}, "notes": ["The force constants are from frozen waves at 12 distinct wavevectors, on a superlattice that is at least 14 Å across.", "The LO–TO splitting is from Born charges and ε∞ found by perturbation theory with r²SCAN.", "The optical frequencies at Γ are without the shift of the longitudinal modes.", "The sums over the modes are given whether or not the crystal survives to each temperature, and leave out anharmonicity and thermal expansion.", "An instability between the calculated wavevectors could be missed, as could a weak one to a uniform strain.", "The Debye temperature is that of a Debye spectrum with the same mean frequency, and can lie far from the usual one, which rests on the sound waves.", "The dispersion's lines are in the reciprocal axes of the conventional cell, and run from Γ up to the wave that doubles the primitive cell. A point with * is interpolated, which is least sure for the lowest branches, and can make a real mode imaginary. At ζ = 0 the longitudinal modes have their shift for that direction.", "Wavevectors q are in the reciprocal axes of the conventional cell.", "The remaining notes are on the crystal's structure and ground state.", "The gap in r²SCAN is typically 20 to 30% too narrow, by our tests."], "caution": "The crystal's structure or ground state is in some doubt; see the notes after the results.", "values": {"has_imaginary_modes": false, "highest_frequency_cm-1": 338, "optical_frequencies_at_gamma_cm-1": [88, 97, 103, 106, 133, 143, 149, 193, 272, 299, 311, 321], "highest_longitudinal_frequency_at_gamma_cm-1": 338, "frequencies_at_zone_boundary_cm-1": {"q = (0, 0, 1)": [44, 55, 82, 82, 90, 96, 116, 127, 138, 176, 194, 272, 300, 311, 322], "q = (0, 1/2, 1/2)": [55, 58, 84, 85, 86, 90, 107, 127, 152, 162, 192, 274, 296, 319, 320], "q = (1/2, 0, 1/2)": [87, 96, 97, 110, 112, 131, 136, 143, 160, 167, 197, 254, 289, 303, 312], "q = (1/2, 1/2, 0)": [90, 91, 94, 110, 122, 134, 142, 144, 145, 173, 194, 262, 274, 308, 309]}, "dispersion_cm-1": {"(ζ, 0, 0)": {"ζ = 0": [0, 0, 0, 88, 97, 106, 114, 133, 143, 149, 193, 272, 311, 321, 338], "ζ = 1/4*": [41, 69, 93, 104, 112, 116, 127, 134, 151, 155, 176, 285, 286, 305, 329], "ζ = 1/2": [86, 89, 95, 110, 130, 132, 134, 143, 154, 167, 197, 254, 289, 303, 313], "ζ = 3/4*": [80, 86, 87, 112, 117, 121, 129, 131, 142, 156, 171, 284, 286, 301, 324], "ζ = 1": [44, 55, 82, 82, 90, 96, 116, 127, 138, 176, 194, 272, 300, 311, 322]}, "(0, ζ, 0)": {"ζ = 0": [0, 0, 0, 88, 97, 103, 133, 138, 143, 149, 193, 272, 299, 321, 325], "ζ = 1/4*": [24, 32, 49, 88, 97, 97, 124, 132, 148, 154, 191, 273, 298, 320, 325], "ζ = 1/2": [49, 55, 76, 85, 86, 97, 119, 122, 147, 161, 190, 274, 296, 316, 324], "ζ = 3/4*": [51, 67, 74, 83, 90, 91, 113, 131, 139, 170, 192, 273, 298, 313, 323], "ζ = 1": [44, 55, 82, 82, 90, 96, 116, 127, 138, 176, 194, 272, 300, 311, 322]}, "(0, 0, ζ)": {"ζ = 0": [0, 0, 0, 88, 97, 103, 106, 143, 149, 150, 226, 272, 299, 311, 321], "ζ = 1/4*": [15, 18, 37, 88, 95, 102, 108, 137, 147, 154, 224, 272, 299, 311, 321], "ζ = 1/2": [29, 35, 68, 86, 91, 99, 113, 129, 143, 160, 216, 272, 300, 311, 322], "ζ = 3/4*": [40, 48, 84, 86, 86, 97, 116, 126, 139, 168, 204, 272, 300, 311, 322], "ζ = 1": [44, 55, 82, 82, 90, 96, 116, 127, 138, 176, 194, 272, 300, 311, 322]}}, "density_of_states": {"bin_width_cm-1": 20, "percent_of_modes": [0, 1, 3, 5, 17, 12, 14, 11, 6, 4, 0, 0, 1, 5, 9, 8, 4]}, "mean_frequency_cm-1": 167, "mean_frequency_by_element_cm-1": {"K": 117, "Pd": 149, "S": 226}, "debye_temperature_of_the_mean_frequency_K": 320, "widest_gap_cm-1": 28, "branch_groups": [{"branches": 11, "range_cm-1": [0, 226], "kinetic_energy_percent": {"K": 54, "S": 24, "Pd": 22}}, {"branches": 4, "range_cm-1": [254, 338], "kinetic_energy_percent": {"S": 84, "Pd": 15}}], "zero_point_energy_meV_per_atom": 31.0, "vibrational_free_energy_meV_per_atom": {"50 K": 30, "100 K": 26, "200 K": 6, "298 K": -25, "600 K": -162, "1000 K": -403}, "vibrational_entropy_J_per_K_mol_atoms": {"50 K": 3.9, "100 K": 12.2, "200 K": 25.5, "298 K": 34.5, "600 K": 51.4, "1000 K": 64.0}, "isochoric_heat_capacity_J_per_K_mol_atoms": {"50 K": 8.0, "100 K": 16.0, "200 K": 21.7, "298 K": 23.4, "600 K": 24.5, "1000 K": 24.8}, "isochoric_specific_heat_at_298_K_J_per_g_K": 0.47, "mean_on_site_force_constant_N_per_m": {"K": 34, "Pd": 184, "S": 111}, "rms_displacement_along_one_axis_at_298_K_Å": {"K": 0.136, "Pd": 0.095, "S": 0.111}, "rms_displacement_along_one_axis_at_0_K_Å": {"K": 0.063, "Pd": 0.039, "S": 0.055}, "rms_displacement_by_axis_at_298_K_Å": {"K": {"a": 0.134, "b": 0.145, "c": 0.128}, "Pd": {"a": 0.08, "b": 0.098, "c": 0.104}, "S": {"a": 0.095, "b": 0.099, "c": 0.134}}}, "structure": {"cell": {"a": 3.614, "b": 7.143, "c": 9.363}, "sites": [["K", "4i", 0, 0, 0.3085], ["Pd", "2b", 0, 0.5, 0.5], ["S", "4g", 0, 0.2172, 0]], "relaxed_in": "r²SCAN", "starting_structure": "a calculated one from the Materials Project"}, "ground_state": {"method": "r²SCAN", "program": "dft", "energy_above_hull_meV_per_atom": 0, "magnetic_order": "none"}, "notes_on_the_results": {"notes": ["The zone's boundary is listed only where a wave doubles the cell. The softest mode there has 49% of its kinetic energy on Pd, 31% on S and 20% on K, and moves the atoms mostly along a.", "The remaining notes are on the crystal's structure and ground state.", "Learned potentials relaxed some other structures of this formula and put them higher, and DFT didn't calculate them, so one may still be lower."]}, "run_times": {"this_property": ["r²SCAN single point, 26 runs: from 22 s (5 atoms, 256 k-points) to 42 s (10 atoms, 128 k-points) on 4 vCPUs (AMD EPYC), summing to 16 min.", "r²SCAN single point, 29 runs (20 atoms, 64 k-points): 16 to 26 s each on 16 vCPUs (AMD EPYC), summing to 9.4 min.", "r²SCAN DFPT permittivity and Born charges with their ground state (5 atoms, 135 k-points, further k-points of its own for the field's response): 57 s on 4 vCPUs (AMD EPYC).", "phonopy, phonon spectrum and thermal properties from given force constants (5 atoms): 2 s on 4 vCPUs (AMD EPYC).", "phonopy, phonon density of states from given force constants (5 atoms): 2 s on 4 vCPUs (AMD EPYC).", "phonopy, phonon dispersion from given force constants (5 atoms): 2 s on 4 vCPUs (AMD EPYC).", "Together these used 3.6 vCPU-hours."]}}